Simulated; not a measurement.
{"formula": "CsRu(PO4)2", "space_group": "P-3", "property": "magnetic ordering temperature, exchange couplings and magnons", "method": {"name": "r²SCAN fit to collinear orders' energies, with a classical Monte Carlo", "program": "The DFT code and UppASD 6.0.2", "known_error": "On insulators in our tests, it came within a quarter of the measured ordering temperature for 8 of 17, and was mostly too high."}, "notes": ["These values belong to the calculated collinear order, which may well not be the real one, and another order would have others.", "The couplings are from the energies of collinear orders, with the relaxed crystal held. 6 runs were made, in cells of up to 24 atoms. The k-meshes have 48 to 75 points.", "The model leaves out anisotropy, which can hold a collinear order against a small gain.", "The Curie–Weiss temperature is much rougher than an ordering temperature, and can have the wrong sign where couplings compete.", "A coupling's neighbours are the number of such pairs that an atom of its first site has, on average.", "With the same couplings, quantum spins S would have mean-field and Curie–Weiss temperatures (S + 1)/S times as large as these classical ones.", "The remaining notes are on the crystal's structure and ground state.", "r²SCAN can choose the wrong magnetic order, or give one to a crystal that really has none."], "caution": "Some of these results are doubtful; see the notes after them.", "values": {"neel_temperature_K": null, "mean_field_temperature_K": null, "curie_weiss_temperature_K": -198, "model_keeps_the_order": false, "magnon_bandwidth_meV": null, "mean_spins_with_what_they_induce_μB": {"Ru": 3.0}, "chief_couplings": [{"pair": "Ru–Ru", "distance_Å": 4.85, "neighbours": 6, "spins": "67% opposed", "J_meV": -8.5}]}, "structure": {"cell": {"a": 4.852, "c": 9.147}, "sites": [["Cs", "1a", 0, 0, 0], ["Ru", "1b", 0, 0, 0.5], ["P", "2d", "1/3", "2/3", 0.3155], ["O", "2d", "1/3", "2/3", 0.1532], ["O", "6g", 0.0565, 0.3484, 0.377]], "relaxed_in": "r²SCAN", "starting_structure": "a calculated one, made by putting other elements into a structure from the Materials Project or the Crystallography Open Database and relaxing it with the learned potential PET-OMat"}, "ground_state": {"method": "r²SCAN", "program": "dft", "energy_above_hull_meV_per_atom": 0, "magnetic_order": "antiferromagnetic"}, "notes_on_the_results": {"notes": ["They are fitted to E = −Σ J e·e over pairs of unit vectors, so a positive J favours parallel spins. There are 2 couplings, out to 9.1 Å, which take in those of longer bonds. Of the couplings, 1 is too small to tell from none, and taken as none. The fit has no separate term for one bond within that reach, at 8.40 Å, so its coupling is either missing or taken in by others. The fit misses the energies by 0.04 meV per spin, where those energies span 34 meV per spin.", "All of one atom's couplings add up to: Ru +17.0 meV. In such a sum each counts as positive where it favours this order. In the model, parallel spins lie 34 meV per spin above this order, with the structure held.", "Cooled in UppASD, the model ends in a spiral or canted state, 4.3 meV per spin below this order. That gain is 33.3% of the cooled state's energy. In that state the Ru–Ru pairs at 4.85 Å that are parallel in this order have a mean cosine of −0.50, and the Ru–Ru pairs at 4.85 Å that are opposed in this order have a mean cosine of −0.50.", "In a classical Monte Carlo (UppASD) the cooled state orders at 30 K, against 99 K in mean field. Since that state isn't the collinear order that was calculated, neither of its temperatures is given as a value. In one direction its order has next to no stiffness, since its layers or chains are hardly coupled or since couplings cancel, and a lone layer or chain of such spins never quite orders. So the Monte Carlo's figure is only an estimate: the temperature at which the order spreads across the finite sample that was simulated, or across one of its layers. Whether and where the real crystal orders would depend on its anisotropy and on quantum fluctuations, which are left out.", "The remaining notes are on the crystal's structure and ground state.", "A non-collinear magnetic order, of which none was calculated, is likely to be lower.", "Without a U, the gap in r²SCAN of a compound with moments on an open d shell can be several times too narrow.", "The ground state leaves out spin–orbit coupling, which is strong on Ru, and can change or remove the moments, and with them the order and any gap."]}, "run_times": {"this_property": ["r²SCAN single point, 6 runs (24 atoms, spin-polarised): from 9 s (75 k-points) to 23 s (48 k-points) on 16 vCPUs (Intel Xeon), summing to 96 s.", "UppASD, classical Heisenberg Monte Carlo temperature scan with the model's ground state (2 spins and 6 couplings per cell, supercells of some thousands of spins): 48 s on 16 vCPUs (AMD EPYC).", "Together these used 38 vCPU-minutes."]}}